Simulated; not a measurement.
{"formula": "Bi3V16O32", "space_group": "P1", "property": "electric field gradients and quadrupole couplings", "method": {"name": "r²SCAN+U (U = 1 eV on V)", "program": "dft", "known_error": "In our tests on 74 crystals, none a known magnet or with a U, 83 quadrupole couplings lay typically 10% from the measured ones, but small ones can be far off, and in four salts with nearly degenerate d orbitals Fe's Mössbauer splittings were mostly 1.6 to 3 times too large."}, "notes": ["The gradients are for atoms at rest. Vzz is the tensor's principal value of largest size. A coupling is the size of eQVzz/h, for the isotope's tabulated quadrupole moment Q (Stone, IAEA, INDC(NDS)-0833, 2021, and for Bi arXiv:2503.19488). A site's number counts its element's sites in the structure's order. The gradients are calculated with harder PAW data than usual, which can change the gradients at elements other than Bi by about a tenth.", "Spin–orbit coupling is left out, which can move the gradients at and beside Bi. In our tests it moved some heavy elements' by next to nothing, and Bi's in Bi₂Se₃ by over half.", "The gradients are those of the magnetic state, whose order, uneven filling of the orbitals or slight distortion can give a site a gradient or an asymmetry that the structure's symmetry forbids. Where it makes a site's atoms differ, the largest is given. An NQR line leaves out the hyperfine field of that order, which would split it.", "The remaining notes are on the crystal's structure and ground state.", "The ground state's band edges weren't searched for again with spin–orbit coupling, so its gap with that may be too wide. The ground state's two gaps alone don't show whether spin–orbit coupling has inverted the bands.", "In our tests on oxides, the gap in r²SCAN with a U missed measured ones by 0.5 eV on average, and was about as often too wide as too narrow.", "With spin–orbit coupling a gap in r²SCAN+U is usually too narrow, unless the bands are inverted, so it needn't be nearer the real one than the gap without.", "r²SCAN+U can choose the wrong magnetic order, or give one to a crystal that really has none."], "caution": "Some of these results are doubtful; see the notes after them.", "values": {"sites": {"Bi1": {"Vzz_1e21_V_per_m2": -48.7, "asymmetry": 0.24, "Vzz_axis": "at 74° to its shortest bond (to O)", "isotope": "209Bi", "quadrupole_coupling_size_MHz": 497, "highest_NQR_line_MHz": 82.4}, "Bi2": {"Vzz_1e21_V_per_m2": -136, "asymmetry": 0.01, "Vzz_axis": "at 89° to its shortest bond (to O)", "isotope": "209Bi", "quadrupole_coupling_size_MHz": 1387, "highest_NQR_line_MHz": 231}, "Bi3": {"Vzz_1e21_V_per_m2": -50.4, "asymmetry": 0.18, "Vzz_axis": "at 75° to its shortest bond (to O)", "isotope": "209Bi", "quadrupole_coupling_size_MHz": 514, "highest_NQR_line_MHz": 85.5}, "V1": {"Vzz_1e21_V_per_m2": 4.97, "asymmetry": 0.4, "isotope": "51V", "quadrupole_coupling_size_MHz": 6.24, "highest_NQR_line_MHz": 1.32}, "V2": {"Vzz_1e21_V_per_m2": 3.43, "asymmetry": 0.31, "isotope": "51V", "quadrupole_coupling_size_MHz": 4.31, "highest_NQR_line_MHz": 0.915}, "V3": {"Vzz_1e21_V_per_m2": 2.56, "asymmetry": 0.62, "isotope": "51V", "quadrupole_coupling_size_MHz": 3.22, "highest_NQR_line_MHz": 0.662}, "V4": {"Vzz_1e21_V_per_m2": -5.42, "asymmetry": 0.29, "isotope": "51V", "quadrupole_coupling_size_MHz": 6.81, "highest_NQR_line_MHz": 1.45}, "V5": {"Vzz_1e21_V_per_m2": 4.72, "asymmetry": 0.38, "isotope": "51V", "quadrupole_coupling_size_MHz": 5.94, "highest_NQR_line_MHz": 1.25}, "V6": {"Vzz_1e21_V_per_m2": -7.33, "asymmetry": 0.55, "isotope": "51V", "quadrupole_coupling_size_MHz": 9.21, "highest_NQR_line_MHz": 1.91}, "V7": {"Vzz_1e21_V_per_m2": -6.65, "asymmetry": 0.16, "isotope": "51V", "quadrupole_coupling_size_MHz": 8.36, "highest_NQR_line_MHz": 1.79}, "V8": {"Vzz_1e21_V_per_m2": -5.97, "asymmetry": 0.32, "isotope": "51V", "quadrupole_coupling_size_MHz": 7.51, "highest_NQR_line_MHz": 1.59}, "V9": {"Vzz_1e21_V_per_m2": -5.71, "asymmetry": 0.49, "isotope": "51V", "quadrupole_coupling_size_MHz": 7.18, "highest_NQR_line_MHz": 1.5}, "V10": {"Vzz_1e21_V_per_m2": -4.06, "asymmetry": 0.79, "isotope": "51V", "quadrupole_coupling_size_MHz": 5.11, "highest_NQR_line_MHz": 1.02}, "V11": {"Vzz_1e21_V_per_m2": -7.32, "asymmetry": 0.46, "isotope": "51V", "quadrupole_coupling_size_MHz": 9.21, "highest_NQR_line_MHz": 1.93}, "V12": {"Vzz_1e21_V_per_m2": 4.47, "asymmetry": 0.58, "isotope": "51V", "quadrupole_coupling_size_MHz": 5.62, "highest_NQR_line_MHz": 1.16}, "V13": {"Vzz_1e21_V_per_m2": 4.61, "asymmetry": 0.21, "isotope": "51V", "quadrupole_coupling_size_MHz": 5.8, "highest_NQR_line_MHz": 1.24}, "V14": {"Vzz_1e21_V_per_m2": 1.52, "asymmetry": 0.65, "isotope": "51V", "quadrupole_coupling_size_MHz": 1.91, "highest_NQR_line_MHz": 0.392}, "V15": {"Vzz_1e21_V_per_m2": 4.52, "asymmetry": 0.26, "isotope": "51V", "quadrupole_coupling_size_MHz": 5.68, "highest_NQR_line_MHz": 1.21}, "V16": {"Vzz_1e21_V_per_m2": -6.29, "asymmetry": 0.03, "isotope": "51V", "quadrupole_coupling_size_MHz": 7.91, "highest_NQR_line_MHz": 1.7}, "O1": {"Vzz_1e21_V_per_m2": -1.45, "asymmetry": 0.94, "isotope": "17O", "quadrupole_coupling_size_MHz": 0.9, "highest_NQR_line_MHz": 0.24}, "O2": {"Vzz_1e21_V_per_m2": -1.78, "asymmetry": 0.88, "isotope": "17O", "quadrupole_coupling_size_MHz": 1.1, "highest_NQR_line_MHz": 0.297}, "O3": {"Vzz_1e21_V_per_m2": 4.08, "asymmetry": 0.19, "isotope": "17O", "quadrupole_coupling_size_MHz": 2.53, "highest_NQR_line_MHz": 0.753}, "O4": {"Vzz_1e21_V_per_m2": 5.01, "asymmetry": 0.2, "isotope": "17O", "quadrupole_coupling_size_MHz": 3.1, "highest_NQR_line_MHz": 0.924}, "O5": {"Vzz_1e21_V_per_m2": -1.81, "asymmetry": 0.34, "isotope": "17O", "quadrupole_coupling_size_MHz": 1.12, "highest_NQR_line_MHz": 0.328}, "O6": {"Vzz_1e21_V_per_m2": -1.97, "asymmetry": 0.2, "isotope": "17O", "quadrupole_coupling_size_MHz": 1.22, "highest_NQR_line_MHz": 0.364}, "O7": {"Vzz_1e21_V_per_m2": -1.21, "asymmetry": 0.64, "isotope": "17O", "quadrupole_coupling_size_MHz": 0.749, "highest_NQR_line_MHz": 0.21}, "O8": {"Vzz_1e21_V_per_m2": -1.59, "asymmetry": 0.54, "isotope": "17O", "quadrupole_coupling_size_MHz": 0.983, "highest_NQR_line_MHz": 0.281}, "O9": {"Vzz_1e21_V_per_m2": 3.52, "asymmetry": 0.28, "isotope": "17O", "quadrupole_coupling_size_MHz": 2.18, "highest_NQR_line_MHz": 0.644}, "O10": {"Vzz_1e21_V_per_m2": 3.08, "asymmetry": 0.29, "isotope": "17O", "quadrupole_coupling_size_MHz": 1.9, "highest_NQR_line_MHz": 0.562}, "O11": {"Vzz_1e21_V_per_m2": 3.84, "asymmetry": 0.13, "isotope": "17O", "quadrupole_coupling_size_MHz": 2.38, "highest_NQR_line_MHz": 0.711}, "O12": {"Vzz_1e21_V_per_m2": -1.21, "asymmetry": 0.9, "isotope": "17O", "quadrupole_coupling_size_MHz": 0.748, "highest_NQR_line_MHz": 0.201}, "O13": {"Vzz_1e21_V_per_m2": -1.39, "asymmetry": 0.8, "isotope": "17O", "quadrupole_coupling_size_MHz": 0.86, "highest_NQR_line_MHz": 0.235}, "O14": {"Vzz_1e21_V_per_m2": -1.03, "asymmetry": 0.31, "isotope": "17O", "quadrupole_coupling_size_MHz": 0.637, "highest_NQR_line_MHz": 0.188}, "O15": {"Vzz_1e21_V_per_m2": -2.35, "asymmetry": 0.41, "isotope": "17O", "quadrupole_coupling_size_MHz": 1.46, "highest_NQR_line_MHz": 0.424}, "O16": {"Vzz_1e21_V_per_m2": -1.57, "asymmetry": 0.38, "isotope": "17O", "quadrupole_coupling_size_MHz": 0.973, "highest_NQR_line_MHz": 0.284}, "O17": {"Vzz_1e21_V_per_m2": -1.41, "asymmetry": 0.98, "isotope": "17O", "quadrupole_coupling_size_MHz": 0.87, "highest_NQR_line_MHz": 0.231}, "O18": {"Vzz_1e21_V_per_m2": -1.23, "asymmetry": 0.4, "isotope": "17O", "quadrupole_coupling_size_MHz": 0.761, "highest_NQR_line_MHz": 0.222}, "O19": {"Vzz_1e21_V_per_m2": -2.19, "asymmetry": 0.4, "isotope": "17O", "quadrupole_coupling_size_MHz": 1.36, "highest_NQR_line_MHz": 0.395}, "O20": {"Vzz_1e21_V_per_m2": -0.58, "asymmetry": 0.87, "isotope": "17O", "quadrupole_coupling_size_MHz": 0.36, "highest_NQR_line_MHz": 0.097}, "O21": {"Vzz_1e21_V_per_m2": -1.7, "asymmetry": 0.24, "isotope": "17O", "quadrupole_coupling_size_MHz": 1.05, "highest_NQR_line_MHz": 0.311}, "O22": {"Vzz_1e21_V_per_m2": 3.09, "asymmetry": 0.39, "isotope": "17O", "quadrupole_coupling_size_MHz": 1.91, "highest_NQR_line_MHz": 0.557}, "O23": {"Vzz_1e21_V_per_m2": 3.89, "asymmetry": 0.17, "isotope": "17O", "quadrupole_coupling_size_MHz": 2.4, "highest_NQR_line_MHz": 0.717}, "O24": {"Vzz_1e21_V_per_m2": 2.17, "asymmetry": 0.62, "isotope": "17O", "quadrupole_coupling_size_MHz": 1.34, "highest_NQR_line_MHz": 0.378}, "O25": {"Vzz_1e21_V_per_m2": -2.03, "asymmetry": 0.7, "isotope": "17O", "quadrupole_coupling_size_MHz": 1.25, "highest_NQR_line_MHz": 0.348}, "O26": {"Vzz_1e21_V_per_m2": -1.83, "asymmetry": 0.28, "isotope": "17O", "quadrupole_coupling_size_MHz": 1.13, "highest_NQR_line_MHz": 0.334}, "O27": {"Vzz_1e21_V_per_m2": -1.88, "asymmetry": 0.15, "isotope": "17O", "quadrupole_coupling_size_MHz": 1.16, "highest_NQR_line_MHz": 0.348}, "O28": {"Vzz_1e21_V_per_m2": -0.98, "asymmetry": 0.61, "isotope": "17O", "quadrupole_coupling_size_MHz": 0.607, "highest_NQR_line_MHz": 0.171}, "O29": {"Vzz_1e21_V_per_m2": 5.09, "asymmetry": 0.3, "isotope": "17O", "quadrupole_coupling_size_MHz": 3.15, "highest_NQR_line_MHz": 0.93}, "O30": {"Vzz_1e21_V_per_m2": 2.67, "asymmetry": 0.26, "isotope": "17O", "quadrupole_coupling_size_MHz": 1.65, "highest_NQR_line_MHz": 0.489}, "O31": {"Vzz_1e21_V_per_m2": 1.52, "asymmetry": 1.0, "isotope": "17O", "quadrupole_coupling_size_MHz": 0.942, "highest_NQR_line_MHz": 0.249}, "O32": {"Vzz_1e21_V_per_m2": -1.83, "asymmetry": 0.52, "isotope": "17O", "quadrupole_coupling_size_MHz": 1.14, "highest_NQR_line_MHz": 0.325}}}, "structure": {"cell": {"a": 7.086, "b": 8.34, "c": 10.25, "alpha": 99.89, "beta": 99.17, "gamma": 96.52}, "sites": [["Bi", "1a", 0.0066, 0.009, 0.0095], ["Bi", "1a", 0.0146, 0.7591, 0.7317], ["Bi", "1a", 0.0279, 0.4983, 0.4607], ["V", "1a", 0.2024, 0.4494, 0.9522], ["V", "1a", 0.2044, 0.2005, 0.7076], ["V", "1a", 0.1996, 0.9545, 0.4532], ["V", "1a", 0.2049, 0.7039, 0.2031], ["V", "1a", 0.4867, 0.8233, 0.9896], ["V", "1a", 0.4918, 0.5753, 0.7389], ["V", "1a", 0.4897, 0.322, 0.486], ["V", "1a", 0.4935, 0.0765, 0.2366], ["V", "1a", 0.5397, 0.1856, 0.9838], ["V", "1a", 0.5377, 0.4316, 0.2313], ["V", "1a", 0.5375, 0.9353, 0.7292], ["V", "1a", 0.5415, 0.687, 0.4772], ["V", "1a", 0.8239, 0.3085, 0.7603], ["V", "1a", 0.8295, 0.5524, 0.0118], ["V", "1a", 0.8254, 0.0611, 0.5151], ["V", "1a", 0.8241, 0.8055, 0.2651], ["O", "1a", 0.0564, 0.2331, 0.8582], ["O", "1a", 0.053, 0.4945, 0.1008], ["O", "1a", 0.0586, 0.9746, 0.6148], ["O", "1a", 0.0569, 0.7182, 0.3632], ["O", "1a", 0.3013, 0.4285, 0.7868], ["O", "1a", 0.305, 0.1756, 0.5387], ["O", "1a", 0.3134, 0.6798, 0.0315], ["O", "1a", 0.3024, 0.9314, 0.2905], ["O", "1a", 0.3574, 0.5258, 0.5433], ["O", "1a", 0.351, 0.0154, 0.0371], ["O", "1a", 0.3587, 0.7735, 0.7946], ["O", "1a", 0.3775, 0.2797, 0.2954], ["O", "1a", 0.3853, 0.3658, 0.0466], ["O", "1a", 0.3906, 0.1147, 0.7937], ["O", "1a", 0.3884, 0.8578, 0.5447], ["O", "1a", 0.3981, 0.6086, 0.297], ["O", "1a", 0.6321, 0.901, 0.1692], ["O", "1a", 0.6388, 0.3957, 0.6712], ["O", "1a", 0.64, 0.651, 0.924], ["O", "1a", 0.6392, 0.1424, 0.4239], ["O", "1a", 0.6566, 0.2386, 0.1695], ["O", "1a", 0.6698, 0.9827, 0.9242], ["O", "1a", 0.6701, 0.7361, 0.6724], ["O", "1a", 0.6736, 0.4922, 0.4254], ["O", "1a", 0.7193, 0.5753, 0.1798], ["O", "1a", 0.7202, 0.333, 0.9263], ["O", "1a", 0.7286, 0.082, 0.6827], ["O", "1a", 0.7139, 0.8292, 0.4351], ["O", "1a", 0.9703, 0.7892, 0.104], ["O", "1a", 0.9697, 0.5325, 0.8556], ["O", "1a", 0.9735, 0.2777, 0.6096], ["O", "1a", 0.9733, 0.0148, 0.3682]], "relaxed_in": "r²SCAN+U (U = 1 eV on V)", "starting_structure": "a calculated one from the Materials Project"}, "ground_state": {"method": "r²SCAN+U", "program": "dft", "energy_above_hull_meV_per_atom": 13, "magnetic_order": "ferromagnetic", "kind_of_order_is_decided_in_this_method": false}, "notes_on_the_results": {"notes": ["By Löwdin's projections, Bi1's p orbital along the axis of Vzz holds 0.76 electrons, and the two across it 0.50 each on average; Bi2's p orbital along the axis of Vzz holds 1.07 electrons, and the two across it 0.50 each on average; Bi3's p orbital along the axis of Vzz holds 0.76 electrons, and the two across it 0.50 each on average. These counts move charge from anions to cations, so they compare only between sites with like neighbours, and to about 0.03 electron. In our tests such counts followed large changes of a gradient, but not always those of about 10%.", "Where the asymmetry is near 1, Vzz's sign and axis say little.", "The remaining notes are on the crystal's structure and ground state.", "The magnetic order is undecided, since the lowest states are too close to rank with confidence.", "The gap depends on the order: in r²SCAN+U and on the same k-points, another state, with opposed spins and no net moment, has a gap that is 0.11 eV wider.", "The electrons with a U may settle in several states, and this is the lowest that a search found in this cell."]}, "run_times": {"this_property": ["r²SCAN+U single point with electric field gradients (51 atoms, 96 k-points, spin-polarised, 800 eV cutoff): 16 min on 32 vCPUs (Intel Xeon).", "r²SCAN+U single point (51 atoms, 96 k-points, spin-polarised): 17 min on 16 vCPUs (AMD EPYC).", "Together these used 13 vCPU-hours."]}}